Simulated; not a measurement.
{"formula": "SnTaNbO6", "space_group": "Cm", "property": "Seebeck coefficient against doping and temperature", "of": {"carriers": "electrons"}, "method": {"name": "Boltzmann equation at a constant relaxation time, on r²SCAN's bands with spin–orbit coupling", "program": "The DFT code and BoltzTraP2 26.3.1", "known_error": "In our only tests with gaps over 1 eV in r²SCAN, on three oxides and TiCoSb, whose gaps reach 2.2 eV, it fell short of all 14 measured coefficients, typically by a third."}, "notes": ["BoltzTraP2 interpolated the bands from 446 k-points that symmetry leaves distinct, and misses further points near the edges by about 1 meV.", "Each mass is that of one parabolic band with as many electrons and the same conductivity or Seebeck coefficient.", "The values without an axis are for grains of all orientations side by side. In so low a symmetry the axes are the conductivity's principal ones, which are found anew at each doping and temperature.", "While one sign of carrier conducts, the coefficient depends on how the relaxation time changes with energy, and not on its length. The second set of values has scattering in proportion to the density of states, which in doped crystals missed measurements by more, nearly always falling short, and sometimes had the wrong sign.", "The highest power factor is sought among the dopings of 10¹⁷ to 10²¹ per cm³ that give the coefficient the carriers' own sign, and leave the Fermi level within 0.5 eV of the gap.", "Doping only moves the Fermi level in the static crystal's bands, which is crude at 10²¹ per cm³. Phonon drag and polarons are left out, and whether the crystal can be so doped or so heated isn't calculated.", "The remaining notes are on the crystal's structure and ground state.", "The gap in r²SCAN is typically 20 to 30% too narrow, by our tests."], "structure": {"cell": {"a": 9.937, "b": 3.839, "c": 7.643, "beta": 113.42}, "sites": [["Sn", "2a", 0, 0, 0], ["Ta", "2a", 0.1856, 0, 0.6486], ["Nb", "2a", 0.8271, 0, 0.4028], ["O", "2a", 0.0358, 0, 0.7371], ["O", "2a", 0.3076, 0, 0.4664], ["O", "2a", 0.3534, 0, 0.8748], ["O", "2a", 0.7009, 0, 0.1607], ["O", "2a", 0.7088, 0, 0.5972], ["O", "2a", 1.0049, 0, 0.3827]], "relaxed_in": "r²SCAN", "starting_structure": "a calculated one, made by putting other elements into a structure from the Materials Project or the Crystallography Open Database and relaxing it with the learned potential PET-OMat"}, "values": {"net_doping_per_cm3": [1e+18, 1e+19, 1e+20, 1e+21], "seebeck_coefficient_microvolt_per_K": {"300 K": [-559, -362, -177, -56], "600 K": [-657, -460, -266, -105], "900 K": [-715, -517, -321, -142]}, "seebeck_coefficient_with_scattering_by_density_of_states_microvolt_per_K": {"300 K": [-499, -302, -121, -27], "600 K": [-590, -393, -200, -49], "900 K": [-648, -450, -254, -78]}, "seebeck_coefficient_by_axis_microvolt_per_K": {"best conducting": {"300 K": [-562, -365, -180, -60], "600 K": [-662, -464, -271, -108], "900 K": [-719, -520, -324, -143]}, "second": {"300 K": [-551, -354, -168, -49], "600 K": [-645, -447, -254, -100], "900 K": [-708, -510, -314, -141]}, "third": {"300 K": [-566, -369, -184, -35], "600 K": [-657, -459, -263, -87], "900 K": [-709, -510, -314, -136]}}, "conductivity_over_relaxation_time_1e18_per_ohm_m_s": {"300 K": [0.022, 0.22, 2.1, 15], "600 K": [0.018, 0.18, 1.7, 13], "900 K": [0.014, 0.14, 1.3, 11]}, "conductivity_over_relaxation_time_by_axis_1e18_per_ohm_m_s": {"best conducting": {"300 K": [0.043, 0.43, 4.1, 31], "600 K": [0.036, 0.36, 3.5, 28], "900 K": [0.028, 0.28, 2.8, 23]}, "second": {"300 K": [0.019, 0.19, 1.8, 10], "600 K": [0.014, 0.14, 1.3, 9.4], "900 K": [0.01, 0.1, 1.0, 7.8]}, "third": {"300 K": [0.0041, 0.041, 0.4, 2.5], "600 K": [0.0034, 0.034, 0.33, 2.3], "900 K": [0.0026, 0.026, 0.25, 1.9]}}, "fermi_level_above_the_conduction_band_bottom_eV": {"300 K": [-0.1, -0.04, 0.03, 0.17], "600 K": [-0.27, -0.15, -0.02, 0.15], "900 K": [-0.47, -0.29, -0.11, 0.11]}, "conductivity_mass_in_electron_masses": {"300 K": [1.3, 1.3, 1.3, 1.9], "600 K": [1.6, 1.6, 1.7, 2.2], "900 K": [2.0, 2.0, 2.1, 2.6]}, "seebeck_mass_in_electron_masses": {"300 K": [1.7, 1.7, 1.7, 1.9], "600 K": [1.8, 1.8, 1.8, 1.9], "900 K": [1.9, 1.9, 1.9, 1.9]}, "highest_power_factor_over_relaxation_time_1e10_W_per_m_K2_s": {"300 K": 6.8, "600 K": 16, "900 K": 23}, "doping_at_that_power_factor_per_cm3": {"300 K": 2e+20, "600 K": 4e+20, "900 K": 7e+20}, "seebeck_coefficient_at_that_power_factor_microvolt_per_K": {"300 K": -140, "600 K": -154, "900 K": -172}, "gap_of_these_bands_eV": 2.38}, "ground_state": {"method": "r²SCAN", "program": "dft", "energy_above_hull_meV_per_atom": 86, "magnetic_order": "none"}, "notes_on_the_results": {"notes": ["The bands have a gap of 2.38 eV, against a gap of 2.40 eV without spin–orbit coupling.", "Within 0.3 eV of their bottom, the conduction bands have minima at the zone-boundary point k = (1, 0, −0.5) (one valley) and at a point near k = (0.99, 0.32, −0.49) (2 valleys, in one spin–orbit branch, 0.30 eV higher). Here k is in the reciprocal axes of the conventional cell. Valleys with a barrier of under 15 meV between them count as one. Where the coupling parts the spins, a valley that is named for a point may lie beside it."]}, "run_times": {"this_property": ["r²SCAN+SOC single point with band energies, 3 runs (9 atoms, 72 k-points): from 12 s (bands at 100 k-points) to 61 s (bands at 301 k-points) on 16 vCPUs, summing to 95 s.", "BoltzTraP2, band interpolation and Boltzmann transport (9 atoms, 8 bands, 446 irreducible k-points): 9 s on 4 vCPUs (AMD EPYC).", "BoltzTraP2, band interpolation and search for valleys (9 atoms, 8 bands, 446 irreducible k-points): 6 s on 4 vCPUs (AMD EPYC).", "Together these used 26 vCPU-minutes."]}}